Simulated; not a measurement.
{"film": "amorphous In–Ga–Zn oxide (In:Ga:Zn = 5:1:6)", "defect": "one H in an oxygen vacancy", "method": "Plane-wave PAW DFT in VASP 6.6.1, with the potentials In_d, Ga_d_GW, Zn, O and H, at 450 eV, in a periodic amorphous cell of about 72 metal atoms, made self-consistent at the one k-point (¼, ¼, ¼). Each run begins with a rough one in PBEsol, which in a charged cell gives a BRMIX warning, as it starts from neutral atoms. Every run is a single point at a structure that r²SCAN relaxed in our DFT code, in a cell that a learned potential had quenched. A defect's structure is a minimum from a search about one site. It needn't be the lowest there, nor its charge the stable one. The cell has one defect for about 100 O, and a uniform background cancels any charge. Its O are matched to the perfect film's by the least movement, which also names any vacant site, and a distance from the defect is from the nearest of that site and its H. r²SCAN and LAK are meta-GGAs, and HSE06 is a screened hybrid. A hyperfine coupling, as ESR or ENDOR sees it, is between the cell's one unpaired electron and a nucleus, with the atoms at rest, scalar relativity and no spin–orbit coupling. It has an isotropic (Fermi contact) part and a dipolar one, and its principal values include both. The core's polarisation is included for O, and left out for the metals. The nuclear g-factors are 5.586 for ¹H, −0.758 for ¹⁷O, 1.231 for ¹¹⁵In, 1.344 for ⁶⁹Ga and 0.350 for ⁶⁷Zn, from PySCF's table. An atom's spin is that within its own sphere, so the atoms' spins add up to less than one, and H's small sphere holds only about 37% of a neutral H atom's. The spread is the share of the atoms over which the spin lies, by the participation ratio of their spins' sizes. The pattern's standard deviation is that in field of all the ESR lines together, resolved splittings included, from the couplings of all the cell's In, Ga and H, taken as those isotopes, over all directions, at a g of 2 and in a much greater field. It isn't one line's width, and where one nucleus gives most of it, ESR may see separate lines. In, Ga and Zn count as bonded to O within 2.65, 2.35 and 2.5 Å, and to H within 2.45, 2.2 and 2.25, and H to O within 1.3.", "film's_making": "The film is modelled by 7 cubic, periodic and stoichiometric cells of 162 atoms, with no surface and no hydrogen of their own. A learned potential cooled each from a melt, at 10 K/ps from 1,900 to 700 K, at no pressure. 1 more of this film's cells was dropped for beginning to crystallise. r²SCAN relaxed the cells to zero pressure, though a cube keeps a shear stress of about 1 GPa, and aged them: it put a vacancy (neutral, and +2) or a proton at each O, or a hydride beside each metal atom, relaxed, undid that and relaxed again, and kept any form that was over 0.04 eV lower with no O–O or metal–metal bond. A wider search can still find lower ones. A sputtered or ALD film isn't made so, and its structure may differ.", "known_errors": "Such a form is almost never the stable one, and many sites have none. Of about 2,100, 99% lay over the mean of the two neighbouring charges in HSE06, and a neutral H atom by 1.7 to 3.2 eV. In eight small radicals in r²SCAN, each element's largest principal values were on average within 3% of those of PySCF with all electrons. In another, whose spin lies in a p orbital of O, r²SCAN's isotropic part there was 50% too large, and HSE06's 4%. At a Zn with spin in its d shell, the core's term that is left out can exceed the isotropic coupling. In six defects' cells in r²SCAN, four k-points moved the largest isotropic coupling by at most 3%, though in three the gap closed, so a larger cell, which wasn't tried, might not hold the electron so. LAK's and HSE06's values are at r²SCAN's structure, and would differ at their own. No second code has repeated a film.", "lab_check": "Against the largest principal values at ten nuclei, of interstitial Zn in ZnSe, H in CaF₂, muonium in MgO and the radicals ZnH, GaO and InO, HSE06's median miss was 5%, with eight within 30%, which passes our bars of 15% and three quarters. r²SCAN's was 5%, and LAK's 6%. But the only Ga and In among them, in GaO and InO, were 46 and 68% too small in HSE06, 30 and 44% in r²SCAN, and 10 and 12% in LAK. We found no measured coupling of a vacancy, or in a film.", "series": "Hyperfine couplings: single H atoms in oxygen vacancies in amorphous In–Ga–Zn oxide (In:Ga:Zn = 5:1:6)", "cell": {"name": "cell 1, site 138", "atoms_with_no_defect": "In30 Ga6 Zn36 O90", "side_Å": 12.66, "film's_density_g/cm³": 6.14}, "charge": "0", "hydrogen_is": "H on metal", "metals_about_the_vacant_site_in_the_perfect_film": "InGaZn", "about_this_form": ["This form is a separate and much higher structure, and not the next lower charge's form with one electron fewer.", "In r²SCAN this form's highest filled level lies over the conduction edge or within 0.3 eV of it, so in a larger cell the band may take its electrons."], "electrons": "one more than O²⁻, OH⁻, H⁻ and H₂ need", "spin's_spread": {"r²SCAN": 0.037, "LAK": 0.036, "HSE06": 0.031}, "atom_with_the_most_spin_in_its_sphere": {"r²SCAN": "In 14", "LAK": "In 14", "HSE06": "In 14"}, "nuclei,_which_are_any_H_and_the_atoms_with_the_most_spin_or_contact_density": [{"nucleus": "¹H of atom 161", "neighbours_(and_how_many_O_each_metal_has)": "Ga at 1.62 Å (3 O), In at 2.13 Å (3 O); nearest O at 2.74 and 2.82 Å", "spin_in_s,_p_and_d": {"r²SCAN": "0.024 0.001 0.000", "LAK": "0.023 0.001 0.000", "HSE06": "0.023 0.001 0.000"}, "isotropic_coupling_MHz": {"r²SCAN": 97, "LAK": 91, "HSE06": 91}, "principal_values_MHz": {"r²SCAN": [91, 94, 104], "LAK": [86, 89, 98], "HSE06": [86, 89, 98]}}, {"nucleus": "¹¹⁵In of atom 14", "neighbours": "O at 2.04, 2.05 and 2.31 Å; H at 2.13 Å; nearest metal Zn at 2.97 Å", "from_the_defect_Å": 2.1, "in_the_perfect_film": "O at 2.06, 2.07, 2.10, 2.19 and 2.22 Å; nearest metal Ga at 3.32 Å", "spin_in_s,_p_and_d": {"r²SCAN": "0.159 0.099 -0.004", "LAK": "0.170 0.108 -0.008", "HSE06": "0.187 0.099 -0.001"}, "isotropic_coupling_MHz": {"r²SCAN": 5104, "LAK": 5453, "HSE06": 5334}, "principal_values_MHz": {"r²SCAN": [5004, 5011, 5297], "LAK": [5343, 5351, 5664], "HSE06": [5227, 5233, 5541]}}, {"nucleus": "¹⁷O of atom 94", "neighbours_(and_how_many_O_each_metal_has)": "Zn at 2.15 Å (4 O), In at 2.15 Å (6 O), In at 2.17 Å (5 O), In at 2.31 Å (3 O), Zn at 2.39 Å (5 O)", "from_the_defect_Å": 4.4, "in_the_perfect_film": "Zn at 2.01 Å (4 O), In at 2.09 Å (6 O), Zn at 2.13 Å (5 O), In at 2.13 Å (5 O)", "moved_from_there_Å": 0.3, "spin_in_s,_p_and_d": {"r²SCAN": "0.005 0.058 0.000", "LAK": "0.005 0.060 0.000", "HSE06": "0.006 0.058 0.000"}, "isotropic_coupling_MHz": {"r²SCAN": -46.5, "LAK": -48.6, "HSE06": -49.6}, "principal_values_MHz": {"r²SCAN": [-35.2, -35.3, -69.2], "LAK": [-37.5, -37.7, -70.5], "HSE06": [-37.6, -37.9, -73.1]}}, {"nucleus": "¹⁷O of atom 106", "neighbours_(and_how_many_O_each_metal_has)": "Zn at 1.88 Å (3 O), In at 2.04 Å (3 O), In at 2.15 Å (6 O)", "from_the_defect_Å": 2.84, "in_the_perfect_film": "Zn at 1.89 Å (3 O), In at 2.06 Å (5 O), In at 2.11 Å (6 O)", "moved_from_there_Å": 0.53, "spin_in_s,_p_and_d": {"r²SCAN": "0.003 0.054 0.000", "LAK": "0.003 0.055 0.000", "HSE06": "0.003 0.055 0.000"}, "isotropic_coupling_MHz": {"r²SCAN": -22.2, "HSE06": -21.2}, "principal_values_MHz": {"r²SCAN": [-11.1, -11.6, -43.8], "LAK": [-12.4, -13.0, -43.4], "HSE06": [-9.8, -10.4, -43.6]}}, {"nucleus": "⁶⁷Zn of atom 44", "neighbours": "O at 1.86, 1.88 and 1.94 Å; nearest metal In at 2.97 Å", "from_the_defect_Å": 4.1, "in_the_perfect_film": "O at 1.86, 1.92, 2.04 and 2.19 Å; nearest metal Ga at 2.81 Å", "moved_from_there_Å": 0.48, "spin_in_s,_p_and_d": {"r²SCAN": "0.003 0.015 0.017", "LAK": "0.002 0.015 0.018", "HSE06": "0.005 0.016 0.014"}, "isotropic_coupling_MHz": {"r²SCAN": 13.4, "LAK": 5.8, "HSE06": 16.8}, "principal_values_MHz": {"r²SCAN": [7.4, 9.4, 23.3], "LAK": [-0.7, 1.3, 16.8], "HSE06": [11.1, 12.7, 26.5]}}, {"nucleus": "⁶⁹Ga of atom 30", "neighbours": "O at 1.81, 1.89 and 1.89 Å; H at 1.62 Å; nearest metal In at 3.04 Å", "from_the_defect_Å": 1.62, "in_the_perfect_film": "O at 1.81, 1.85, 1.88 and 1.90 Å; nearest metal Zn at 3.08 Å", "moved_from_there_Å": 0.19, "spin_in_s,_p_and_d": {"r²SCAN": "0.009 0.017 0.003", "LAK": "0.009 0.016 0.003", "HSE06": "0.009 0.017 0.003"}, "isotropic_coupling_MHz": {"r²SCAN": 171, "LAK": 166, "HSE06": 172}, "principal_values_MHz": {"r²SCAN": [158, 160, 196], "LAK": [153, 156, 191], "HSE06": [158, 160, 196]}}, {"nucleus": "¹¹⁵In of atom 4", "neighbours": "O at 2.13, 2.15, 2.15, 2.19 and 2.21 Å; nearest metal In at 3.29 Å", "from_the_defect_Å": 5.07, "in_the_perfect_film": "O at 2.09, 2.10, 2.13, 2.19 and 2.20 Å; nearest metal In at 3.00 Å", "moved_from_there_Å": 0.89, "spin_in_s,_p_and_d": {"r²SCAN": "0.002 0.001 0.000", "LAK": "0.002 0.001 0.000", "HSE06": "0.002 0.001 0.000"}, "isotropic_coupling_MHz": {"r²SCAN": 75.9, "LAK": 55.1, "HSE06": 64.0}, "principal_values_MHz": {"r²SCAN": [74.4, 74.5, 78.7], "LAK": [53.6, 53.7, 58.1], "HSE06": [62.4, 62.4, 67.1]}}], "ESR_pattern's_standard_deviation_mT": {"whole": {"r²SCAN": 524.0, "LAK": 559.8, "HSE06": 547.6}, "without_the_nucleus_that_adds_most": {"r²SCAN": 12.7, "LAK": 10.7, "HSE06": 11.3}}, "run_times": ["r²SCAN single point with spin, and hyperfine couplings, in VASP (162 atoms): 1,381 s on 16 vCPUs (Intel Xeon).", "LAK single point with spin, and hyperfine couplings, in VASP (162 atoms): 2,448 s on 16 vCPUs (AMD EPYC).", "HSE06 single point with spin, and hyperfine couplings, in VASP (162 atoms): 2,254 s on 32 vCPUs (Intel Xeon)."]}